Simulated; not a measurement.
{"formula": "RhPd6Pt", "space_group": "P4/mmm", "property": "plasma frequency and Fermi velocity", "method": {"name": "r²SCAN", "program": "The DFT code and BoltzTraP2 26.3.1", "known_error": "In our tests on 28 metals, its plasma frequencies missed the measured ones by 13% in the median and were mostly too high, most of all in the magnets Fe and FeSn, at 1.7 and 2.6 times the measured."}, "notes": ["These are the figures of the magnetic order that is given, and can change much with that order.", "The remaining notes are on the crystal's structure and ground state.", "The magnetic orders were compared without spin–orbit coupling, which is strong on Rh, and can change which is lowest.", "r²SCAN can give a metal moments that are too large, or that the real one lacks, and can choose the wrong order."], "caution": "Some of these results are doubtful; see the notes after them.", "values": {"plasma_frequency_eV": null, "rms_fermi_velocity_1e5_m_per_s": null, "resistivity_times_mean_free_path_1e-16_ohm_m2": null, "spin_polarisation_of_current_percent": null}, "structure": {"cell": {"a": 3.899, "c": 7.835}, "sites": [["Rh", "1a", 0, 0, 0], ["Pd", "1c", 0.5, 0.5, 0], ["Pd", "1d", 0.5, 0.5, 0.5], ["Pd", "4i", 0, 0.5, 0.2464], ["Pt", "1b", 0, 0, 0.5]], "relaxed_in": "r²SCAN", "starting_structure": "a calculated one from the Alexandria database"}, "ground_state": {"method": "r²SCAN", "program": "dft", "energy_above_hull_meV_per_atom": 38, "magnetic_order": "ferromagnetic"}, "notes_on_the_results": {"notes": ["The sums over the Fermi surface are at 300 K, without spin–orbit coupling. The plasma frequency is Drude's, unscreened. All electrons are taken to have one mean free path λ, which isn't calculated. Correlations that make electrons heavier are left out. The figures below failed a check, so they are only a guide, and aren't given as values.", "The plasma frequency is 6.07 eV in the ab plane and 5.37 along c, with a root mean square of 5.84. The root-mean-square velocity is 3.96 × 10⁵ m/s.", "The resistivity times λ is 6.65 × 10⁻¹⁶ Ω m² in the ab plane and 8.29 along c, with a harmonic mean of 7.12.", "The mean plasma frequency is 4.31 eV for the majority spin and 3.94 eV for the minority spin, which add in squares. In these sums the two spins have 0.33 and 0.91 states per eV and atom, with root-mean-square velocities of 5.68 and 3.12 × 10⁵ m/s. With one relaxation time, the current's spin polarisation is 9%, in favour of the majority spin.", "These figures fail our check of the slopes at some points, where the interpolated ones are about 7% too shallow."]}, "run_times": {"this_property": ["r²SCAN single point with band energies, 66 runs (8 atoms, 784 k-points, spin-polarised): from 15 s (bands at 72 k-points) to 67 s (bands at 456 k-points) on 16 vCPUs, summing to 26 min.", "BoltzTraP2, band interpolation and Boltzmann transport, 5 runs (8 atoms): from 30 s (24 bands, 72 irreducible k-points) to 1.7 min (24 bands, 2,736 irreducible k-points) on 4 vCPUs (AMD EPYC), summing to 4.2 min.", "BoltzTraP2, band interpolation and Boltzmann transport, 2 runs (8 atoms, 24 bands): 6.4 min (7,140 irreducible k-points) and 27 min (14,850 irreducible k-points) on 32 vCPUs (AMD EPYC).", "Together these used 25 vCPU-hours."]}}